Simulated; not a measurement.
{"formula": "HgBiAs", "space_group": "R3m", "property": "plasma frequency and Fermi velocity", "method": {"name": "r²SCAN+rVV10", "program": "The DFT code and BoltzTraP2 26.3.1", "known_error": "In our tests on 28 metals, its plasma frequencies missed the measured ones by 13% in the median and were mostly too high, most of all in the magnets Fe and FeSn, at 1.7 and 2.6 times the measured."}, "notes": ["BoltzTraP2 interpolated the bands from 264 irreducible k-points. The sums over the Fermi surface are at 300 K, without spin–orbit coupling. The plasma frequency is Drude's, unscreened. All electrons are taken to have one mean free path λ, which isn't calculated. Correlations that make electrons heavier are left out."], "values": {"plasma_frequency_eV": 2.66, "rms_fermi_velocity_1e5_m_per_s": 6.69, "resistivity_times_mean_free_path_1e-16_ohm_m2": 49.0, "lowest_plasma_frequency_eV": 2.65, "highest_plasma_frequency_eV": 2.66, "resistivity_times_mean_free_path_along_best_axis_1e-16_ohm_m2": 48.0, "resistivity_times_mean_free_path_along_worst_axis_1e-16_ohm_m2": 49.5}, "structure": {"cell": {"a": 4.018, "c": 18.947}, "sites": [["Hg", "3a", 0, 0, 0], ["Bi", "3a", 0, 0, 0.4704], ["As", "3a", 0, 0, 0.2185]], "relaxed_in": "r²SCAN+rVV10", "starting_structure": "a calculated one from the Alexandria database"}, "ground_state": {"method": "r²SCAN+rVV10", "program": "dft", "energy_above_hull_meV_per_atom": 104, "magnetic_order": "none"}, "notes_on_the_results": {"notes": ["The plasma frequency is 2.66 eV in the ab plane and 2.65 along c, with a root mean square of 2.66. On their own k-mesh, these sums have 0.18 states per eV and atom at the Fermi level.", "The resistivity times λ is 49.5 × 10⁻¹⁶ Ω m² in the ab plane and 48.0 along c, with a harmonic mean of 49.0."]}, "run_times": {"this_property": ["r²SCAN+rVV10 single point with band energies, 3 runs (3 atoms, 500 k-points): from 12 s (bands at 98 k-points) to 20 s (bands at 320 k-points) on 4 vCPUs (AMD EPYC), summing to 45 s.", "BoltzTraP2, band interpolation and Boltzmann transport, 2 runs (3 atoms, 2 bands): 7 s (98 irreducible k-points) and 7 s (264 irreducible k-points) on 4 vCPUs (AMD EPYC).", "Together these used 3.9 vCPU-minutes."]}}